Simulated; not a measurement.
{"formula": "Ca2Ni4RhGe3", "space_group": "P-4m2", "property": "magnetic moments under pressure", "method": {"name": "r²SCAN, from cells of slightly less and more volume with the shape and atoms relaxed, at 0 K", "program": "dft", "known_error": "In our tests of r²SCAN on three strongly magnetic metals, the net moment's fall with pressure was within 12% of the measured one in two of them, but three times too small in YFe₂, and in 29 crystals whose d ln m/d ln V was 1 or more, another meta-GGA found no magnetic order in half, and typically differed by a factor of two in the rest."}, "caution": "The crystal's structure or ground state is in some doubt; see the notes after the results.", "values": {"log_moment_slope_with_log_volume": 20.5, "hydrostatic_bulk_modulus_GPa": 112}, "structure": {"cell": {"a": 4.003, "c": 9.958}, "sites": [["Ca", "2g", 0, 0.5, 0.2501], ["Ni", "1a", 0, 0, 0], ["Ni", "1b", 0.5, 0.5, 0], ["Ni", "2g", 0, 0.5, 0.6381], ["Rh", "1c", 0.5, 0.5, 0.5], ["Ge", "1d", 0, 0, 0.5], ["Ge", "2g", 0, 0.5, 0.8735]], "relaxed_in": "r²SCAN", "starting_structure": "a calculated one from the Alexandria database"}, "ground_state": {"method": "r²SCAN", "program": "dft", "energy_above_hull_meV_per_atom": 89, "magnetic_order": "ferromagnetic", "kind_of_order_is_decided_in_this_method": false}, "notes_on_the_results": {"notes": ["With 2% less and more volume (steps of 0.02 in ln V), and the shape and atoms relaxed, in the same magnetic order, the pressure changes by +2.33 and −2.14 GPa, which is a bulk modulus of 112 GPa. Each 1% of volume changes a by 0.46% and c by 0.07%.", "The integral of the spin density's size, which is 0.07 μB per atom, changes by −48.69% when squeezed and by +33.14% when stretched, so d ln m/d ln V is 20.46. The net moment changes by −0.292 and +0.189 μB per formula unit.", "The remaining notes are on the crystal's structure and ground state.", "The magnetic order is undecided, since the lowest states are too close to rank with confidence. DFT often gives a metal weak moments that the real one lacks, so this one's may not be real."]}, "run_times": {"this_property": ["r²SCAN relaxation in a fixed cell, 9 runs (10 atoms, 576 k-points, spin-polarised): from 26 s (3 steps) to 95 s (4 steps) on 16 vCPUs, summing to 8.1 min."]}}